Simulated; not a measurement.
{"formula": "ScFePd6", "space_group": "Fm-3m", "property": "Bader charges", "method": {"name": "r²SCAN, with Bader's analysis of the density", "program": "our DFT code", "known_error": "In our tests on over 100 crystals, our DFT code's and VASP's mean charges of an element differed by 0.01 e in the median, and by about 0.3 e at most, in perchlorates, where our DFT code's match a calculation with all the electrons."}, "notes": ["A Bader charge is not an oxidation state: in a salt it's usually smaller, and in an alloy it also counts how the atoms share the space.", "Our own script averages the atoms' charges, and gives any maximum of the density on a bond between two like atoms of a non-metal or metalloid to those atoms.", "Electrons between the atoms, as in an electride, count as an atom's unless the density has a maximum there.", "The remaining notes are on the crystal's structure and ground state.", "r²SCAN puts the magnetic metals Cr, Fe and Co too low in energy beside many of their compounds, so one that has been made can seem unstable, most of all where that element is among its competing phases.", "r²SCAN can give a metal moments that are too large, or that the real one lacks, and can choose the wrong order."], "structure": {"cell": {"a": 7.837}, "sites": [["Sc", "4a", 0, 0, 0], ["Fe", "4b", 0.5, 0.5, 0.5], ["Pd", "24d", 0, 0.25, 0.25]], "relaxed_in": "r²SCAN", "starting_structure": "a calculated one, made by putting other elements into a structure from the Materials Project or the Crystallography Open Database and relaxing it with the learned potential PET-OMat"}, "values": {"mean_charges_e": {"Sc": 1.65, "Fe": 0.85, "Pd": -0.42}, "mean_basin_volumes_Å3": {"Sc": 9.6, "Fe": 11.3, "Pd": 16.6}}, "ground_state": {"method": "r²SCAN", "program": "our DFT code", "energy_above_hull_meV_per_atom": 24, "magnetic_order": "ferromagnetic"}, "run_times": {"this_property": ["Our DFT code, r²SCAN single point with Bader charges (8 atoms, 1,024 k-points, spin-polarised): 45 s on 4 vCPUs (AMD EPYC)."]}}